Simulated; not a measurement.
{"formula": "Ta3Cr3C", "space_group": "Fd-3m", "property": "surface energy and work function", "of": {"face": "(1 0 0)", "termination": "half a plane of Cr2C2, with 2 Cr at 0.53 Å beneath it as cut"}, "method": {"name": "r²SCAN on a slab", "program": "dft", "known_error": "In our r²SCAN tests, work functions were 0.2 eV too low on average and up to 0.7 (37 faces of 16 crystals), and five elements' mean surface energies within 21% of measurement; compounds' are untested."}, "notes": ["The slab has no spin, so any moment that Cr would take up at the face is left out.", "The surface stress is rough: in our test on one face of a metal, it went from 0.8 to 1.9 N/m with the mesh and the thickness.", "The cut leaves half of one plane on each side, and a face that ends in a whole plane can have very different values.", "The cut breaks 27.4 Ta–Cr (2.78 to 2.92 Å), 18.3 Ta–Ta (3.01 to 3.12 Å), 9.1 Cr–Cr (2.45 Å) and 9.1 Ta–C (2.17 Å) bonds per nm², for the two new faces together.", "The slab is bare and stoichiometric. A learned potential (PET-OMat) chose its cut and starting positions, from which r²SCAN relaxed it. A reconstruction may have been missed, and no other thickness was tried.", "The values leave out spin–orbit coupling.", "The remaining notes are on the crystal's structure and ground state.", "r²SCAN puts the magnetic metals Cr, Fe and Co too low in energy beside many of their compounds, so one that has been made can seem unstable, most of all where that element is among its competing phases."], "values": {"surface_energy_J_per_m2": 3.73, "work_function_eV": 4.49, "tensile_surface_stress_averaged_over_directions_N_per_m": 0.1, "outer_atoms_move_out_from_slab_middle_A": {"Cr": -0.35, "C": -0.16}}, "structure": {"origin_choice": 2, "cell": {"a": 11.453}, "sites": [["Ta", "48f", 0.4326, 0.125, 0.125], ["Cr", "16c", 0, 0, 0], ["Cr", "32e", 0.2038, 0.2038, 0.2038], ["C", "16d", 0.5, 0.5, 0.5]], "relaxed_in": "r²SCAN", "starting_structure": "a guess, made by putting other elements into a known structure and scaling its cell", "slab": {"atoms": 56, "thickness_A": 11.5, "surface_cell": {"a": 8.1, "b": 8.1, "gamma": 90.0}}}, "ground_state": {"method": "r²SCAN", "program": "dft", "energy_above_hull_meV_per_atom": 92, "magnetic_order": "none"}, "notes_on_the_results": {"notes": ["Another cut of this face gives 3.73 J/m², as the mean of its two sides.", "Another cut of this face gives 3.83 J/m², as the mean of its two sides."]}, "run_times": {"this_property": ["The learned potential PET-OMat, first guess at the structure, which DFT may not use (28 atoms): 10 s on 4 vCPUs (AMD EPYC).", "The learned potential PET-OMat, screening and relaxations of candidate slabs, 4 runs: from 81 s (at most 112 atoms, 1 face) to 4.3 min (at most 112 atoms, 6 faces) on 16 vCPUs, summing to 12 min.", "r²SCAN relaxation in a fixed cell, 6 runs (cell with vacuum): from 35 s (56 atoms, 25 k-points, 6 steps) to 7.5 min (84 atoms, 20 k-points, 16 steps) on 16 vCPUs (AMD EPYC), summing to 16 min.", "r²SCAN single point, 9 runs: from 31 s (56 atoms, 49 k-points, cell with vacuum) to 2.8 min (84 atoms, 35 k-points, cell with vacuum) on 16 vCPUs, summing to 11 min.", "Together these used 10 vCPU-hours.", "These runs were for 6 cuts of its faces together."]}}